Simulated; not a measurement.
{"material": "amorphous In₂O₃", "defect": "Mn in place of In", "method": "These results are calculated by density functional theory, in the hybrid HSE06 unless a key names another functional. The film is modelled by 6 periodic cells, with no surface, which were chosen from 8 for a low energy and a wide gap. First the learned potential PET-MAD-S 1.6 quenched them from the melt at about 60 K/ps, with springs to keep hot anions from pairing. r²SCAN then aged each by keeping whichever of over 100 local disturbances lowered it, and r²SCAN+rVV10 relaxed it to zero stress. Plain r²SCAN then relaxed its atoms once more. Each site is a random In atom of a cell. The film only relaxes about the defect, and isn't melted or annealed with it, so an impurity that was there during growth may be bonded otherwise. Our plane-wave PAW DFT code relaxed each charge at fixed volume and spin, first in r²SCAN (500 eV) from distorted starts and from the neighbouring charges' structures, and then in HSE06 (450 eV) from the best of those, at the k-point (¼, ¼, ¼), with Γ too for the band edges. Spin–orbit coupling and zero-point motion are left out. Charged cells have Kumagai and Oba's correction, and vertical levels that of Gake et al., both in our own code, with the film's dielectric constants from perturbation theory in r²SCAN, at Γ in one to three of its cells.", "known_error": "In our tests, mostly on vacancies, H and main-group guests in oxides and nitrides, a site's thermodynamic level in HSE06 moved by 0.05 eV in VASP at the same structures (root mean square), by 0.2 in a cell four times as large, and by 0.2 with 60% more starts, which moved a mean of six sites by 0.1. Most hardly moved, and a few by 1 eV or more. Those starts moved HSE06's vertical levels by 0.4 eV, and formation energies in both HSE06 and r²SCAN by 0.2, apart from two sites in Si₃N₄. Where we compared them, HSE06's gaps of such cells lay from about 1.5 eV under measured ones (SiO₂ and AlN) to about 1 over (Nb₂O₅), so whether a level near an edge is in a real film's gap isn't settled.", "check_against_measurements": "In HSE06, eleven vertical levels in amorphous oxides were 0.9 eV from measured absorption, photoemission and detrapping energies (root mean square), which misses our bar of 0.6, though an absorption also has the attraction that these leave out. The error in a change was 1.2 eV, against 2.1 for predicting none. HSE06's thermodynamic levels in two silicate glasses failed against redox potentials in melts: under 80% of pairs were in order, and changes were worse than predicting none. A melt compensates each charge and these cells don't, and the errors follow the defect's charge, by about 1 eV for each unit.", "definitions": "A level is the Fermi level at which two relaxed charges are equal in energy, whatever barrier lies between them. A vertical level keeps the atoms of its first charge, and has no attraction between electron and hole. Each method's edges are its own highest filled and lowest empty levels of the same cell with nothing added. They can be tail states, and they and the film's own traps can lie on the miscoordinated atoms that a fast quench leaves. U is the level at which a charge gains an electron less that at which it loses one. It is given only at sites where every carrier is on or beside the defect, and the spin on the Mn changes in both steps with no bond between anions made or broken, so its mean needn't be the difference of the mean levels. A carrier counts as spread if under about half of it lies in a sphere of 15 atoms' volume. So small a cell can't hold a shallow, hydrogen-like state. A state with no unpaired electron is spin-restricted. Each method has its own state of each charge, which is the lowest that it found, except that one with a spread carrier has to be 0.7 eV lower to count, and one with a carrier trapped elsewhere 0.5 eV. Charges that weren't tried can be lower, as the film itself can trap further carriers. A bond is any contact within 0.45 Å of the covalent radii's sum that no third atom bridges at over 80°. Formation energies have the Fermi level at the method's own valence edge, and exchange atoms with δ-Mn and tetragonal In. They leave out what the glass itself gained, where undoing the defect shows a gain. If the Mn held all the change, its formal valence would be the charge plus 3. An atom's spin or share is that in its Voronoi cell.", "charges_tried": ["+2", "+1", "0", "−1"], "site": "5 of 6", "place_angstrom": [7.46, 8.31, 5.59], "bonds_of_the_In_that_was_there_in_r2scan": "O at 2.12, O at 2.13, O at 2.22, O at 2.23, O at 2.25, O at 2.26 Å", "the_host_cells_atoms_by_number_of_bonds_in_r2scan": {"In": {"4": 1, "5": 16, "6": 25}, "O": {"3": 18, "4": 45}}, "structure_before_relaxing_made_from_the_r2scan_host": {"lattice_angstrom": [[11.082, 0.088, -0.515], [0.084, 11.219, 0.023], [-0.516, 0.017, 11.372]], "positions_angstrom": {"In1": [3.21, 7.1, 1.6], "In2": [7.76, 7.06, 2.15], "In3": [7.23, 2.77, 7.62], "In4": [1.59, 1.68, 11.07], "In5": [4.67, 5.06, 7.81], "In6": [4.17, 2.0, 8.85], "In7": [0.44, 5.51, 0.31], "In8": [4.69, 6.57, 4.82], "In9": [-0.03, 9.4, 11.03], "In10": [6.62, 4.74, 10.38], "In11": [10.27, 2.87, 4.94], "In12": [2.03, 4.19, 6.14], "In13": [7.79, 0.8, 4.27], "In14": [5.88, 9.59, 2.87], "In15": [10.37, 0.81, 7.76], "In16": [8.93, 3.39, 1.87], "In17": [9.41, 5.43, 7.63], "In18": [0.04, 0.72, 2.55], "In19": [10.26, 8.63, 7.57], "In20": [7.61, 4.67, 4.9], "In21": [3.17, 10.27, 1.17], "In22": [5.38, -0.2, 6.3], "In23": [1.41, 6.4, 8.99], "In24": [2.42, 9.97, 8.76], "In25": [5.77, 4.24, 2.2], "In26": [1.27, 4.18, 2.99], "In27": [5.88, 1.47, 0.74], "In28": [9.35, 2.78, 10.25], "In29": [10.54, 6.9, 4.77], "In30": [8.58, 10.85, 1.21], "In31": [5.67, 8.15, 8.27], "In32": [0.11, 8.11, 2.44], "In33": [7.49, 10.87, 8.99], "In34": [2.67, 9.39, 4.57], "In35": [10.71, 10.42, 4.84], "In36": [3.27, 1.39, 3.31], "In37": [5.89, 9.52, -0.27], "In38": [2.15, 0.8, 6.39], "In39": [2.9, 4.56, 11.06], "In40": [8.24, 7.45, 10.25], "In41": [4.92, 3.01, 5.35], "O42": [6.7, 10.21, 4.72], "O43": [1.82, 8.74, 1.4], "O44": [0.97, 8.45, 9.26], "O45": [10.6, 10.17, 0.95], "O46": [9.93, 4.34, 0.31], "O47": [9.5, 8.92, 5.66], "O48": [8.37, 2.82, 3.85], "O49": [9.68, 10.19, 8.94], "O50": [6.86, 9.66, 7.29], "O51": [3.96, 1.11, 5.29], "O52": [8.23, 4.2, 9.09], "O53": [4.55, 5.49, 1.16], "O54": [7.71, 6.32, 0.2], "O55": [0.66, 10.52, 7.33], "O56": [10.6, 7.63, -0.2], "O57": [1.55, 10.74, 10.7], "O58": [6.84, 0.37, 2.34], "O59": [4.86, 2.38, 2.39], "O60": [2.57, 0.8, 8.45], "O61": [7.72, 5.04, 2.74], "O62": [6.73, 0.17, 10.93], "O63": [2.75, 3.33, 4.2], "O64": [5.63, 3.45, 9.09], "O65": [1.21, 6.13, 2.27], "O66": [6.93, 8.95, 9.85], "O67": [3.42, 7.65, 3.67], "O68": [1.97, 0.9, 1.71], "O69": [6.42, 7.64, 3.71], "O70": [8.74, 7.32, 8.28], "O71": [9.57, 11.17, 3.2], "O72": [7.42, 9.04, 1.39], "O73": [0.33, 4.84, 4.98], "O74": [9.01, 3.77, 6.41], "O75": [10.92, 2.77, 2.84], "O76": [11.05, 2.01, 9.34], "O77": [1.33, 0.1, 4.44], "O78": [5.76, 7.34, 6.39], "O79": [4.69, 11.21, 0.14], "O80": [4.67, 8.66, 1.22], "O81": [0.08, 6.66, 7.31], "O82": [2.88, 4.98, 8.99], "O83": [5.43, 4.7, 4.19], "O84": [6.99, 3.3, 0.66], "O85": [9.53, 1.6, 0.71], "O86": [5.79, 12.0, 8.19], "O87": [5.74, 6.25, 9.14], "O88": [3.49, 2.55, 10.79], "O89": [9.59, 0.9, 5.74], "O90": [1.75, 3.68, 0.8], "O91": [9.65, 7.33, 2.91], "O92": [4.15, 9.03, 9.37], "O93": [0.89, 2.47, 6.62], "O94": [6.27, 4.3, 6.54], "O95": [0.7, 8.58, 4.52], "O96": [3.92, 10.51, 3.19], "O97": [3.43, 9.99, 6.46], "O98": [1.84, 6.4, 11.13], "O99": [6.57, 1.68, 5.75], "O100": [8.49, 1.46, 8.64], "O101": [3.35, 5.79, 6.27], "O102": [3.7, 3.16, 7.07], "O103": [-0.19, 5.17, 9.62], "O104": [8.58, 6.38, 5.56], "Mn105": [7.46, 8.31, 5.59]}}, "gap_in_hse06_ev": 2.21, "gap_in_r2scan_ev": 1.24, "levels": [{"charges": "+2/+1", "above_valence_edge_in_hse06_ev": 0.64, "below_conduction_edge_in_hse06_ev": 1.57, "above_valence_edge_in_r2scan_ev": 0.11, "notes_on_hse06": ["Here the spin changes on the atoms beside the Mn, and hardly on the Mn itself."]}, {"charges": "+1/0", "above_valence_edge_in_hse06_ev": 1.23, "below_conduction_edge_in_hse06_ev": 0.98, "above_valence_edge_in_r2scan_ev": 1.17}, {"charges": "0/−1", "above_valence_edge_in_hse06_ev": 2.7, "below_conduction_edge_in_hse06_ev": -0.49, "above_valence_edge_in_r2scan_ev": 2.35, "notes_on_hse06": ["Here it lies above the conduction edge, so charge −1 is at best metastable."]}], "vertical_levels": [{"from_charge": "+2", "to_charge": "+1", "above_valence_edge_in_hse06_ev": 1.97, "below_conduction_edge_in_hse06_ev": 0.24}, {"from_charge": "+1", "to_charge": "0", "above_valence_edge_in_hse06_ev": 2.87, "below_conduction_edge_in_hse06_ev": -0.66, "notes_on_hse06": ["Here it lies within the conduction band."]}, {"from_charge": "0", "to_charge": "+1", "above_valence_edge_in_hse06_ev": -0.02, "below_conduction_edge_in_hse06_ev": 2.23, "notes_on_hse06": ["Here it lies within the valence band."]}, {"from_charge": "−1", "to_charge": "0", "above_valence_edge_in_hse06_ev": 1.24, "below_conduction_edge_in_hse06_ev": 0.97}], "u_by_charge_in_hse06_ev": {"0": 1.47}, "states_in_hse06": [{"charge": "+2", "unpaired_electrons": 2, "carriers": "on or beside the defect", "lowest_of_the_charges_tried_at_fermi_levels": "below 0.64 eV", "formation_energy_in_r2scan_ev": -1.37, "correction_included_in_hse06_ev": 0.32, "bonds_of_the_added_Mn": "O at 1.82, O at 1.87, O at 1.91, O at 1.94, O at 1.99, O at 2.03 Å", "atoms_with_most_spin": [{"atom": "Mn105", "spin": 2.96}, {"atom": "O50", "spin": -0.61, "from_the_added_atom_angstrom": 1.8, "bonds": "Mn at 1.82, In at 2.33, In at 2.45 Å"}, {"atom": "O70", "spin": -0.34, "from_the_added_atom_angstrom": 3.4, "bonds": "In at 2.11, In at 2.13, In at 2.15 Å"}], "other_minima": [{"uncorrected_energy_over_this_in_hse06_ev": 0.18, "unpaired_electrons": 4}], "unpaired_electrons_tried_in_either_method": [0, 2, 4], "starts": {"HSE06": 2, "r²SCAN": 15}, "largest_force_ev_per_angstrom": 0.022, "relaxed_positions_of_atoms_that_moved_over_0.15_angstrom": {"In2": [7.92, 7.02, 2.12], "In3": [7.33, 2.88, 7.54], "In5": [4.57, 4.87, 7.9], "In6": [4.25, 1.8, 8.88], "In14": [5.82, 9.54, 3.02], "In19": [10.07, 8.68, 7.53], "In22": [5.22, -0.19, 6.24], "In27": [5.99, 1.38, 0.88], "In30": [8.68, 10.74, 1.28], "In31": [5.71, 7.99, 8.19], "In33": [7.58, 10.96, 9.13], "In40": [8.17, 7.73, 10.55], "O42": [6.74, 10.09, 5.06], "O47": [9.41, 8.85, 5.46], "O50": [7.65, 8.85, 7.23], "O58": [6.84, 0.08, 2.47], "O59": [4.99, 2.33, 2.48], "O60": [2.63, 0.69, 8.37], "O64": [5.72, 3.26, 9.04], "O66": [6.83, 9.03, 9.64], "O67": [3.7, 7.75, 3.62], "O69": [6.85, 7.87, 3.72], "O70": [8.74, 7.32, 8.53], "O72": [7.86, 8.82, 0.98], "O74": [8.99, 3.96, 6.34], "O78": [5.8, 7.68, 6.13], "O80": [4.85, 8.71, 1.24], "O81": [-0.11, 6.71, 7.35], "O86": [5.74, 11.5, 8.23], "O87": [5.73, 6.12, 9.02], "O91": [9.83, 7.11, 2.85], "O92": [4.15, 8.89, 9.27], "O104": [8.33, 6.59, 5.57]}}, {"charge": "+1", "unpaired_electrons": 3, "carriers": "on or beside the defect", "lowest_of_the_charges_tried_at_fermi_levels": "above 0.64 eV and below 1.23 eV", "formation_energy_in_r2scan_ev": -1.25, "correction_included_in_hse06_ev": 0.05, "bonds_of_the_added_Mn": "O at 1.88, O at 1.96, O at 1.96, O at 1.99, O at 1.99, O at 2.01 Å", "atoms_with_most_spin": [{"atom": "Mn105", "spin": 3.1}], "unpaired_electrons_tried_in_either_method": [1, 3], "starts": {"HSE06": 1, "r²SCAN": 11}, "largest_force_ev_per_angstrom": 0.044, "relaxed_positions_of_atoms_that_moved_over_0.15_angstrom": {"In19": [10.09, 8.64, 7.54], "In20": [7.57, 4.82, 4.89], "O47": [9.3, 8.98, 5.59], "O50": [7.1, 9.45, 7.17], "O69": [6.64, 7.77, 3.79], "O70": [8.76, 7.27, 8.42], "O74": [9.0, 3.97, 6.35], "O78": [5.78, 7.64, 6.16], "O86": [5.67, 11.64, 8.25], "O87": [5.8, 6.18, 9.01], "O104": [8.32, 6.67, 5.57], "Mn105": [7.37, 8.41, 5.52]}}, {"charge": "0", "unpaired_electrons": 4, "carriers": "on or beside the defect", "lowest_of_the_charges_tried_at_fermi_levels": "above 1.23 eV", "formation_energy_in_r2scan_ev": -0.08, "bonds_of_the_added_Mn": "O at 1.89, O at 1.93, O at 1.98, O at 2.00, O at 2.41 Å", "atoms_with_most_spin": [{"atom": "Mn105", "spin": 3.83}], "unpaired_electrons_tried_in_either_method": [0, 2, 4], "starts": {"HSE06": 1, "r²SCAN": 11}, "largest_force_ev_per_angstrom": 0.017, "relaxed_positions_of_atoms_that_moved_over_0.15_angstrom": {"O47": [9.37, 8.97, 5.73], "O69": [6.31, 7.58, 3.55], "O74": [9.05, 3.91, 6.36], "O78": [5.91, 7.48, 6.28], "O86": [5.64, 11.74, 8.22], "O104": [8.47, 6.55, 5.48], "Mn105": [7.57, 8.28, 5.86]}}, {"charge": "−1", "unpaired_electrons": 5, "carriers": "on or beside the defect", "formation_energy_in_r2scan_ev": 2.27, "correction_included_in_hse06_ev": 0.17, "bonds_of_the_added_Mn": "O at 2.10, O at 2.14, O at 2.25, O at 2.31, O at 2.32, O at 2.33 Å", "atoms_with_most_spin": [{"atom": "Mn105", "spin": 4.67}], "other_minima": [{"uncorrected_energy_over_this_in_hse06_ev": 0.41, "unpaired_electrons": 3, "carriers": "some away from the defect"}], "unpaired_electrons_tried_in_either_method": [1, 3, 5], "starts": {"HSE06": 2, "r²SCAN": 11}, "largest_force_ev_per_angstrom": 0.02}]}